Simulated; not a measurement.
{"fragment": "cyclo[C(CH2CH3)(SiCl)CHCHCHCH]", "formula": "SiC7H9Cl", "face": "CsCl-type RuSi(110)", "about": "Part of a network of reactions for the thermal atomic layer deposition of RuSi on itself. The slab was cut from the crystal at rev-vdW-DF2's lattice (a = 2.931 Å), and is 6.3 Å thick, with its lowest 50% of atoms held and Ru and Si outermost. In rev-vdW-DF2 it had the lowest surface energy of 8 endings of 5 low-index faces that aren't polar, each in its smallest cell, at chemical potentials midway between those of the film's equilibria with its two neighbouring solids. In rev-vdW-DF2's tests of this slab with Cl, CO and an adatom, a finer k-mesh than the energies' moved an energy of adsorption by up to 0.03 eV (1.5%), a wider cell (where the site was the same) by 0.02 eV (1.1%), and more held layers by 0.04 eV (2.2%), where the percentages are of those energies' mean size. The film is taken to be this form of the crystal, though it may grow in another, or be amorphous.", "method": "Plane-wave PAW DFT. rev-vdW-DF2 made the structures and vibrations, from starts that learned potentials proposed, and r²SCAN+rVV10, optB88-vdW and RPBE are single points on those structures. optB88-vdW is close kin to rev-vdW-DF2, so their agreement shows little, and RPBE has no dispersion, so it binds large fragments too weakly. A star marks what is adsorbed. Each fragment is alone in its cell on a clean face, where a film that grows is crowded and rough. Energies are electronic, with no zero-point energy unless they say so. The slab is Ru32Si32, with its lowest 32 atoms held, in a cell of 0.97 nm² by 25 Å, with a dipole correction. Its k-mesh is 2×2 shifted for structures and 3×3 for energies, which are extrapolated from a Gaussian smearing of 0.2 eV. Each energy had a search for lower electronic states. rev-vdW-DF2's also tested for a magnet, and the other methods have spin only where it found one. Free molecules and solids were relaxed in rev-vdW-DF2 too, in cells and meshes of their own, and each method has one cutoff for them and the slab. Atoms count as bonded within 1.22 times the sum of their covalent radii plus 0.1 Å, and hollows of different stacking aren't told apart. Wavenumbers are with the slab held still, so by the reduced mass the stretch of a bond to one of its atoms is too low, by up to about half where that atom is much the lighter.", "search": "The learned potential PET-MAD relaxed 112 starts, which were made by docking it at random sites. It then tried 96 changes to the lowest. Another learned potential relaxed 144 more starts. DFT relaxed 5 of the proposed structures.", "known_errors": ["Against 9 binding energies of H, O and small molecules on Ru, Rh and Ir, derived from measurements, the mean absolute error was 0.33 eV (29% of the mean size) in rev-vdW-DF2, 0.49 (43%) in r²SCAN+rVV10, 0.33 (29%) in optB88-vdW and 0.29 (25%) in RPBE. In rev-vdW-DF2, all of them were too strong. RPBE's error is mostly that of NH₃ and two alkanes, which it binds too weakly or not at all. In rev-vdW-DF2, 7 differences between them of over 0.2 eV (0.61 on average) were 25% off, and 100% had the right sign. So rev-vdW-DF2 missed our pass mark (0.2 eV and 25%, with differences under 50% off and 85% right in sign). Trends between faces are barely tested. No measured case had a halogen, a precursor or a large ligand, or was on Mo or a compound.", "A random 75 early fragments were searched again, about three times as hard and from another seed. In rev-vdW-DF2 that found a state over 0.1 eV lower (3% of a mean formation energy) in 6 of them, by at most 0.8 eV. The larger ones among them had had about 50 to 65 starts on PET-MAD, where later ones have 112."], "first_starts_that_became_something_else_on_PET-MAD": {"[CH3][CH2][C]12[CH][CH][CH][CH]1[Si]2[Cl]*": 22, "cyclo[C(CH2CH3)CH(SiCl)CHCHCH]*": 6, "[CH3][CH2][C]1[CH][CH][CH]2[CH]1[Si]2[Cl]*": 6, "cyclo[C(CH2CH3)(SiCl)CHCCHCH]* + H*": 1}, "formation_energy_eV": {"reaction": "7 CH4(g) + SiH4(g) + HCl(g) → cyclo[C(CH2CH3)(SiCl)CHCHCHCH]* + 12 H2(g)", "rev-vdW-DF2": 4.37, "r²SCAN+rVV10": 5.22, "optB88-vdW": 4.55, "RPBE": 7.37, "range": "3.00 eV, 56% of their mean size (0.85 eV without RPBE)", "signs": "agree"}, "in_rev-vdW-DF2": {"bonded": "Si to 2 Ru and 1 Si; C to 1 Ru (×4)", "bonds_to_the_slab_Å": {"Si9–Ru(s)": [2.44, 2.44], "Si9–Si(s)": [2.58], "C11–Ru(s)": [2.35], "C13–Ru(s)": [2.26], "C15–Ru(s)": [2.26], "C17–Ru(s)": [2.35]}, "own_bonds_Å": {"C1–C5": 1.53, "C5–C8": 1.57, "C8–Si9": 2.0, "Si9–Cl10": 2.11, "C8–C11": 1.53, "C11–C13": 1.42, "C13–C15": 1.49, "C8–C17": 1.53, "C15–C17": 1.42}, "bader_charge_e": -0.04, "bader_charges_e": {"C1": 0.03, "C5": 0.05, "C8": -0.54, "Si9": 1.45, "Cl10": -0.74, "C11": -0.12, "C13": -0.12, "C15": -0.12, "C17": -0.12}, "work_function_eV": {"clean": 5.14, "with_it": 4.45}, "d_band_centre_of_the_bonded_atoms_when_clean_eV": -1.33, "largest_move_of_a_slab_atom_Å": 0.25, "wavenumbers_cm-1": "53 69 82 134 145 161 163 188 198 244 260 316 354 384 404 405 502 577 595 723 771 776 803 804 851 883 903 917 959 972 1010 1030 1047 1065 1121 1214 1282 1288 1299 1322 1360 1365 1419 1447 1453 2941 2950 2978 3012 3023 3068 3072 3082 3090", "structure_Å": "C1 0.00 0.00 4.99; H2 1.02 0.37 4.80; H3 -0.01 -1.08 4.80; H4 -0.21 0.15 6.06; C5 -1.05 0.75 4.17; H6 -2.05 0.38 4.44; H7 -1.03 1.81 4.44; C8 -0.93 0.66 2.60; Si9 -2.44 1.73 1.82; Cl10 -3.55 2.51 3.43; C11 -0.89 -0.82 2.22; H12 -1.67 -1.48 2.60; C13 0.46 -1.24 2.13; H14 0.83 -2.20 2.49; C15 1.32 -0.02 2.13; H16 2.35 -0.05 2.49; C17 0.48 1.12 2.22; H18 0.85 2.07 2.60; Si(s) -1.16 0.83 -0.24; Ru(s) -3.70 0.85 -0.07; Ru(s) -2.03 3.21 -0.07; Ru(s) -0.36 -1.50 0.04; Ru(s) 1.29 0.84 0.04"}, "run_times": ["a search for a fragment's poses with the learned potential PET-MAD (82 atoms): 472 s on 16 vCPUs (AMD EPYC).", "relaxations with a learned potential, and not DFT (82 atoms): 27 s on one shared H100.", "rev-vdW-DF2 relaxation of a slab, 6 runs (64 to 82 atoms): 22 to 262 s each on 16 vCPUs (AMD EPYC, Intel Xeon).", "rev-vdW-DF2 single point on a slab, with a search for lower electronic states, 3 runs (64 to 82 atoms): 13 to 449 s each on 16 vCPUs (AMD EPYC, Intel Xeon).", "r²SCAN+rVV10 single point on a slab, with a search for lower electronic states, 2 runs (64 to 82 atoms): 79 to 224 s each on 16 vCPUs (AMD EPYC, Intel Xeon).", "optB88-vdW single point on a slab, with a search for lower electronic states, 2 runs (64 to 82 atoms): 22 to 87 s each on 16 vCPUs (AMD EPYC, Intel Xeon).", "RPBE single point on a slab, with a search for lower electronic states, 2 runs (64 to 82 atoms): 19 to 30 s each on 16 vCPUs (AMD EPYC).", "rev-vdW-DF2 force constants of an adsorbate by finite differences in the DFT code, 3 runs (82 atoms): 625 to 1,200 s each on 16 vCPUs (AMD EPYC, Intel Xeon)."]}